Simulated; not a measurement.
{"formula": "MnTi2S6", "space_group": "C2/m", "property": "phonon spectrum", "method": {"name": "harmonic phonons by finite displacements in r²SCAN+rVV10", "program": "Our DFT code for the forces and phonopy 4.13 for the interpolation, with our own scripts for the force constants and sums", "known_error": "In our tests of r²SCAN, 11 of 136 crystals with a measured structure had an imaginary mode, and in 7 crystals whose lowest mode was at 20i to 73i cm⁻¹, VASP's lay within 9 cm⁻¹ of it."}, "notes": ["The force constants are from frozen waves at 6 distinct wavevectors, on a superlattice that is at least 6 Å across.", "The band gap in r²SCAN+rVV10 is too small for Born charges, so the LO–TO splitting is left out near Γ, and the top of each band of modes may be too low. So may the highest frequency, and any gap between the bands may be too wide or not be real.", "The zone's boundary is listed only where a wave doubles the cell.", "The dispersion's lines are in the reciprocal axes of the conventional cell, and run from Γ up to the wave that doubles the primitive cell. A point with * is interpolated, which is least sure for the lowest branches, and can make a real mode imaginary. On a superlattice under 10 Å across, a low mode with * can be off by half or more, as one was in our test of HfVGe. Without the LO–TO splitting, its longitudinal modes may be too low at ζ = 0, and any interpolated point is less sure.", "A negative frequency is an imaginary one.", "Wavevectors q are in the reciprocal axes of the conventional cell.", "The remaining notes are on the crystal's structure and ground state.", "r²SCAN+rVV10 can choose the wrong magnetic order, or give one to a crystal that really has none."], "caution": "Some of these results are doubtful; see the notes after them.", "values": {"has_imaginary_modes": true, "most_imaginary_frequency_cm-1": -56, "most_imaginary_at": "q = (1, 0, 0)", "highest_frequency_cm-1": 393, "optical_frequencies_at_gamma_cm-1": [-41, 67, 90, 112, 131, 148, 156, 184, 218, 237, 247, 249, 257, 268, 281, 294, 300, 306, 311, 329, 340, 356, 374, 380], "frequencies_at_zone_boundary_cm-1": {"q = (1, 0, 0)": [-56, 45, 46, 48, 78, 109, 114, 120, 138, 169, 191, 238, 245, 254, 259, 260, 272, 278, 293, 298, 331, 332, 337, 353, 363, 372, 376], "q = (0, 0, 1/2)": [-47, 45, 49, 53, 79, 111, 113, 120, 136, 167, 189, 238, 246, 255, 259, 260, 271, 283, 295, 296, 327, 331, 335, 346, 361, 378, 386], "q = (1, 0, 1/2)": [-37, 18, 24, 63, 71, 84, 108, 137, 146, 154, 193, 221, 240, 247, 248, 258, 267, 279, 293, 298, 307, 310, 329, 335, 360, 387, 393], "q = (1/2, 1/2, 0)": [44, 83, 94, 132, 136, 161, 187, 202, 216, 227, 233, 246, 251, 252, 263, 275, 286, 292, 294, 300, 307, 310, 332, 341, 347, 374, 374], "q = (1/2, 1/2, 1/2)": [50, 86, 97, 134, 137, 160, 188, 202, 212, 224, 234, 246, 249, 253, 262, 281, 286, 291, 297, 302, 310, 310, 332, 339, 346, 367, 369]}, "dispersion_cm-1": {"(ζ, 0, 0)": {"ζ = 0": [-41, 0, 0, 0, 67, 90, 112, 131, 148, 156, 184, 218, 237, 247, 249, 257, 268, 281, 294, 300, 306, 311, 329, 340, 356, 374, 380], "ζ = 1/2*": [-50, 18, 33, 64, 73, 75, 116, 141, 142, 164, 186, 237, 247, 248, 255, 256, 270, 272, 284, 296, 310, 332, 337, 343, 358, 377, 379], "ζ = 1": [-56, 45, 46, 48, 78, 109, 114, 120, 138, 169, 191, 238, 245, 254, 259, 260, 272, 278, 293, 298, 331, 332, 337, 353, 363, 372, 376]}, "(0, ζ, 0)": {"ζ = 0": [-41, 0, 0, 0, 67, 90, 112, 131, 148, 156, 184, 218, 237, 247, 249, 257, 268, 281, 294, 300, 306, 311, 329, 340, 356, 374, 380], "ζ = 1/2*": [77, 82, 103, 117, 136, 163, 186, 205, 213, 226, 227, 246, 247, 256, 263, 278, 281, 286, 295, 302, 303, 321, 332, 341, 346, 374, 374], "ζ = 1": [-56, 45, 46, 48, 78, 109, 114, 120, 138, 169, 191, 238, 245, 254, 259, 260, 272, 278, 293, 298, 331, 332, 337, 353, 363, 372, 376]}, "(0, 0, ζ)": {"ζ = 0": [-41, 0, 0, 0, 67, 90, 112, 131, 148, 156, 184, 218, 237, 247, 249, 257, 268, 281, 294, 300, 306, 311, 329, 340, 356, 374, 380], "ζ = 1/4*": [-45, 22, 34, 64, 73, 77, 115, 141, 142, 163, 185, 237, 248, 249, 255, 256, 269, 272, 286, 296, 311, 330, 333, 342, 357, 379, 385], "ζ = 1/2": [-47, 45, 49, 53, 79, 111, 113, 120, 136, 167, 189, 238, 246, 255, 259, 260, 271, 283, 295, 296, 327, 331, 335, 346, 361, 378, 386]}}, "density_of_states": {"bin_width_cm-1": 20, "percent_of_modes": [0, 1, 2, 4, 6, 3, 6, 3, 3, 5, 5, 6, 10, 7, 11, 7, 8, 7, 4, 1], "percent_imaginary": 0.6}, "mean_frequency_cm-1": null, "zero_point_energy_meV_per_atom": null, "vibrational_entropy_J_per_K_mol_atoms": null, "isochoric_heat_capacity_J_per_K_mol_atoms": null}, "structure": {"cell": {"a": 15.184, "b": 3.392, "c": 7.105, "beta": 107.03}, "sites": [["Mn", "2a", 0, 0, 0], ["Ti", "4i", 0.3335, 0, 0.6687], ["S", "4i", 0.1615, 0, 0.0872], ["S", "4i", 0.1671, 0, 0.5748], ["S", "4i", 0.4999, 0, 0.771]], "relaxed_in": "r²SCAN+rVV10", "starting_structure": "a calculated one from the Alexandria database"}, "ground_state": {"method": "r²SCAN+rVV10", "program": "our DFT code", "energy_above_hull_meV_per_atom": 23, "magnetic_order": "antiferromagnetic"}, "notes_on_the_results": {"notes": ["With so small a gap the electrons are smeared by 0.15 eV, as a metal's are, which can put some of them across it.", "There are imaginary modes at 4 of the 6 wavevectors that were calculated. The lowest calculated mode is 56i cm⁻¹ at the zone-boundary point q = (1, 0, 0). It has 88% of its kinetic energy on Ti and 11% on S, and moves the atoms mostly along b. Ti moves furthest. So the crystal would distort at 0 K, unless zero-point motion prevents it. Heat can make such a structure stable, which harmonic phonons can't show.", "The sums over the modes don't count as values, since they need every mode to be real. With every imaginary mode, which is 0.6% of all, taken as a real one of the same size, the sums over the zone give a mean frequency of 234 cm⁻¹, a zero-point energy of 43.4 meV per atom, and at 298 K an entropy of 26.4 and a heat capacity of 22.2 J/(K·mol of atoms).", "The forces are those of its calculated antiferromagnetic order at 0 K.", "The remaining notes are on the crystal's structure and ground state.", "Calculated moments can open a gap as narrow as this crystal's in one that is really a metal, as r²SCAN's do in TaSe₂, though a real gap may also be wider."]}, "run_times": {"this_property": ["Our DFT code, r²SCAN+rVV10 single point, 81 runs (spin-polarised): from 39 s (18 atoms, 192 k-points) to 5.7 min (36 atoms, 96 k-points) on 16 vCPUs, summing to 1.9 h.", "phonopy, phonon spectrum and thermal properties from given force constants (9 atoms): 2 s on 4 vCPUs (AMD EPYC).", "phonopy, phonon density of states from given force constants (9 atoms): 2 s on 4 vCPUs (AMD EPYC).", "phonopy, phonon dispersion from given force constants (9 atoms): 2 s on 4 vCPUs (AMD EPYC).", "Together these used 30 vCPU-hours."]}}